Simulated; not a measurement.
{"formula": "BaCa2MgSi2O8", "space_group": "P-3", "property": "point defect", "of": {"defect": "O vacancy", "site": ["O", "6g", 0.1163, 0.3544, 0.6752]}, "method": {"name": "HSE06 supercell at one k-point, with the atoms held where r²SCAN left them after a search in PBEsol, and corrected for its size", "program": "VASP 6.6.1, with our DFT code for the band gap and the permittivities, and pydefect 0.10.1 for the correction", "known_error": "Seven anion vacancies' levels were 0.5 eV from measured ones on average."}, "notes": ["Only the nearest neighbours are listed, so longer bonds may be left out.", "The remaining notes are on the crystal's structure and ground state.", "The gap in r²SCAN is typically 20 to 30% too narrow, by our tests."], "caution": "Some of these results are doubtful; see the notes after them.", "structure": {"cell": {"a": 5.425, "c": 6.8}, "sites": [["Ba", "1a", 0, 0, 0], ["Ca", "2d", "1/3", "2/3", 0.3407], ["Mg", "1b", 0, 0, 0.5], ["Si", "2d", "1/3", "2/3", 0.7727], ["O", "2d", "1/3", "2/3", 0.0085], ["O", "6g", 0.1163, 0.3544, 0.6752]], "relaxed_in": "r²SCAN", "starting_structure": "a measured one from the Crystallography Open Database"}, "values": {"host_band_gap_eV": 6.93, "stable_charges": [2, 0, -2], "further_charges_may_be_stable": true, "transition_levels": [{"charges": "+2/0", "above_valence_band_eV": 3.53, "below_conduction_band_eV": 3.4}, {"charges": "0/-2", "above_valence_band_eV": 6.62, "below_conduction_band_eV": 0.32}]}, "ground_state": {"method": "r²SCAN", "program": "our DFT code", "energy_above_hull_meV_per_atom": 0, "magnetic_order": "none"}, "notes_on_the_results": {"notes": ["Charges from +2 to −4 were calculated, in a supercell of 112 atoms whose images lie 10.9 Å apart. There, at one mean-value k-point, away from Γ, VASP relaxed 16 defect structures with PBEsol, and then, with r²SCAN, the best at each charge that the defect held. A relaxation stops, often at its first step in the second functional, once it is predicted to gain under 4 meV more in the first or 8 meV in the second, and that gain is counted. One that runs out of steps may have up to 50 meV left. The size correction (after Kumagai and Oba) uses a static permittivity of 10.2 to 13.8 by axis. Of two sites it is on the one that is lowest at a charge of +2, by 1.17 eV in PBEsol. Its other charges were started only there, and on another site its levels may differ.", "VASP then ran HSE06 on seven of the defect's structures and on the perfect cell, with the atoms held. Those are the states that were stable in r²SCAN or might become so, and the hybrid hasn't tested any other charge. The valence-band top is the perfect cell's highest level, moved by r²SCAN's step from its k-point to the true top, and the gap of 6.9 eV is HSE06's by our DFT code.", "The study in r²SCAN has these doubts. A charge more negative than −2 would be unusual for this defect, and isn't counted. Whether a charge more negative than −2 is stable isn't known, since that turns on an energy that this method can't give. The hybrid ran only on its structures, so a level beside a charge of −3 isn't settled here either.", "As the Fermi level rises through the gap, the defect's charge seems to go from +2 to 0, then −2, then −4. (+2/0) lies 3.53 eV above the valence-band top and 3.40 eV below the conduction-band bottom. It takes more than one electron at once (negative U), and there the charge +1 lies 0.36 eV higher. (0/−2) lies 6.62 eV above the valence-band top and 0.32 eV below the conduction-band bottom. It takes more than one electron at once, but there the charge −1 lies 0.04 eV higher, so near that a negative U isn't shown. (−2/−4) isn't settled, and came out 6.88 eV above the valence-band top and 0.06 eV below the conduction-band bottom. It takes more than one electron at once, but there the charge −3 lies 0.04 eV higher, so near that a negative U isn't shown.", "Counting from the valence-band top, the study from r²SCAN's energies, in the same gap, has (+2/0) at 3.46 eV; (0/−1) at 6.62 eV; (−1/−2) at 6.65 eV; (−2/−3) at 6.87 eV; (−3/−4) at 6.90 eV. Not all of that study's levels are settled.", "At a charge of +2, its nearest Si (at first 1.64 Å away) moves about 0.95 Å outwards. At a charge of 0, its nearest Si (at first 1.64 Å away) moves about 0.15 Å inwards. At a charge of −2, one O atom nearby moves 1.2 Å, and then has 1 Si at 1.71 Å and 2 Ca at 2.31 to 2.58 Å. At a charge of −4, one Si atom nearby moves 1.1 Å, and then has 1 O at 1.74 Å.", "That near the conduction-band bottom, and at so high a charge, (−2/−4) may not lie in the gap at all, given the error of the correction for the cell's size. At a charge of −4 the defect has more electrons than its kind usually holds. The extra electrons may be trapped on the host's atoms beside it, and no run shows whether they would be lower if trapped far away.", "HSE06 often makes so wide a gap too narrow, by a few tenths of an eV or, in the widest, by over 2 eV, so levels may lie further from one edge or both than is given, and one just inside the true gap may be missed.", "The remaining notes are on the crystal's structure and ground state.", "Learned potentials relaxed some other structures of this formula and put them higher, and DFT didn't calculate them, so one may still be lower."]}, "run_times": {"this_property": ["Our DFT code, r²SCAN single point (14 atoms, 72 k-points): 8 s on 4 vCPUs (AMD EPYC).", "Our DFT code, HSE06 single point with band energies (14 atoms, 36 k-points, bands at 1 k-point): 34 s on 16 vCPUs (AMD EPYC).", "Our DFT code, r²SCAN single point with band energies (14 atoms, 135 k-points, bands at 4 k-points): 8 s on 4 vCPUs (AMD EPYC).", "Our DFT code, r²SCAN DFPT Γ-point phonons, permittivity and Born charges with their ground state (14 atoms, 72 k-points, further k-points of its own for the field's response): 18 s on 16 vCPUs (AMD EPYC).", "pydefect, finite-size charge corrections, 25 runs: 2 to 3 s each on 4 vCPUs, summing to 57 s.", "Its runs, timed or not, include those on the perfect crystal, and the semilocal search for the defect's structures."]}}